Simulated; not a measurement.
{"formula": "Sc2H4S", "space_group": "R-3m", "property": "band gap", "method": {"name": "HSE06, without phonons or spin–orbit coupling, but for the values that name the coupling", "program": "dft", "known_error": "In our tests on 27 semiconductors to which it gave under 1 eV, HSE06 missed the measured gap by 0.2 eV on average."}, "notes": ["HSE06's band edges were sought on its k-mesh, at points where the ground state's bands lie at or near their edges, and where its own levels pointed to a narrower gap. So a place that symmetry doesn't fix is usually taken from those bands, and is only rough.", "The change that spin–orbit coupling makes to the gap is from HSE06 made self-consistent with it.", "Coordinates of k are in the reciprocal axes of the conventional cell."], "caution": "The crystal's structure or ground state is in some doubt; see the notes after the results.", "structure": {"cell": {"a": 3.436, "c": 19.682}, "sites": [["Sc", "6c", 0, 0, 0.2424], ["H", "6c", 0, 0, 0.1383], ["H", "6c", 0, 0, 0.4338], ["S", "3a", 0, 0, 0]], "relaxed_in": "r²SCAN", "starting_structure": "a calculated one from the Alexandria database"}, "values": {"band_gap_eV": 0.25, "gap_type": "indirect", "valence_top_at": "Γ", "conduction_bottom_at": "near k = (0.15, 0.15, 0)", "least_direct_gap_eV": 0.39, "least_direct_gap_at": "Γ", "band_gap_with_spin_orbit_eV": 0.25, "least_direct_gap_with_spin_orbit_eV": 0.38}, "ground_state": {"method": "r²SCAN", "program": "dft", "energy_above_hull_meV_per_atom": 8, "band_gap_eV": 0.0, "magnetic_order": "none"}, "notes_on_the_results": {"notes": ["The remaining notes are on the crystal's structure and ground state.", "The ground state's bands, in r²SCAN, touch or overlap only slightly, and that functional can close a real gap."]}, "run_times": {"this_property": ["HSE06 single point with band energies, 3 runs (7 atoms, 256 k-points): from 8 s (bands at 3 k-points) to 13 s (bands at 2 k-points) on 16 vCPUs (AMD EPYC), summing to 32 s.", "r²SCAN+SOC single point with band energies (7 atoms, 400 k-points, with a search for the band edges over many further k-points): 5 s on 16 vCPUs (AMD EPYC).", "HSE06+SOC single point with band energies, 3 runs (7 atoms, 256 k-points): from 41 s (bands at 1 k-point) to 82 s (bands at 3 k-points) on 16 vCPUs (AMD EPYC), summing to 3.1 min.", "Together these used 60 vCPU-minutes."]}}